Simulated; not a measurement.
{"formula": "PbYb2Se4", "space_group": "Pnma", "property": "orbital make-up of the electronic states", "method": {"name": "r²SCAN+rVV10, with Löwdin's projections of the states", "program": "our DFT code", "known_error": "In our tests on 61 crystals, our DFT code and VASP agreed within 0.05 eV on a centre and 1 point on a share nine times in ten, but another choice of orbitals often changes a share by 10 to 60% of itself, and typically moves a centre by 0.1 eV, or by 0.3 for an early metal's d and 0.7 for a metal's p."}, "notes": ["Our DFT code projects the states on free atoms' orbitals, made orthogonal by Löwdin's method, and our own script averages over energy, so counts and shares are approximate.", "A shell's centre is the mean energy of the middle 80% of its filled states, over all its element's atoms, and its marks are the means around their 10% and 90% points. Its count includes its share of the bonds, so a formally empty shell has one too.", "Energies are from the Fermi level, and states are counted down to −12 eV, or −17 for Pb 6s, Pb 6p, Yb 5d and Se 4p. A shell may have gaps between its marks, so its centre is a mean and needn't be a level. Weight in a distant band can pull a mark far out, and the centre too.", "Densities of states are of both spins, and are converged to about 5%, except beside narrow peaks and in dips. Those at the Fermi level are averaged over about 0.1 eV, so beside a steep edge they take in its tail.", "The rest of the states lies in shells that aren't named, such as most elements' outer s, or in no orbital, as between the atoms. Most metals' empty p shells aren't projected on, so their neighbours' counts and shares take in part of that weight.", "The d shell of Yb is wide enough to take in part of the neighbours' states, so its weight in the filled states and at the Fermi level can be too high.", "These states are calculated without spin–orbit coupling, which would split Pb 6p, Se 4p and Yb 4f.", "The remaining notes are on the crystal's structure and ground state.", "r²SCAN binds trivalent Yb too weakly, by about 0.6 eV for each Yb atom beyond its usual error, and divalent YbCl₂ by 0.4, in our tests against measurement. It also puts Yb's filled 4f levels too high, which narrows the gap of a compound of divalent Yb or closes it.", "r²SCAN+rVV10 can give a metal moments that are too large, or that the real one lacks, and can choose the wrong order."], "caution": "The crystal's structure or ground state is in some doubt; see the notes after the results.", "values": {"filled_shells": {"Pb 6s": {"electrons_per_atom": 1.9, "centre_eV": -6.94, "lower_mark_eV": -8.3, "upper_mark_eV": -1.4}, "Pb 6p": {"electrons_per_atom": 1.4, "centre_eV": null, "lower_mark_eV": null, "upper_mark_eV": -1.2}, "Yb 5d": {"electrons_per_atom": 1.9, "centre_eV": null, "lower_mark_eV": null, "upper_mark_eV": -0.9}, "Yb 4f": {"electrons_per_atom": 13.3, "centre_eV": -1.48, "lower_mark_eV": -2.1, "upper_mark_eV": -0.8}, "Se 4p": {"electrons_per_atom": 4.6, "centre_eV": -1.83, "lower_mark_eV": -3.4, "upper_mark_eV": -0.5}}, "states_at_the_fermi_level_per_eV_per_atom": 0.7, "mean_states_per_eV_per_atom_in_ranges_from_the_fermi_level": {"−1.5 to 0 eV": 1.81, "−0.3 to 0 eV": 0.57, "0 to 0.3 eV": 0.88, "0 to 1.5 eV": 0.19}, "shares_at_the_fermi_level_percent": {"Yb 4f": 68, "Se 4p": 28, "Yb 5d": 2, "Pb 6p": 1, "Pb 6s": 1, "the rest": 1}, "states_at_the_fermi_level_per_eV_per_atom_of_its_element": {"Pb 6s": 0.024, "Pb 6p": 0.03, "Yb 5d": 0.044, "Yb 4f": 1.67, "Se 4p": 0.34}}, "structure": {"cell": {"a": 12.278, "b": 4.078, "c": 14.964}, "sites": [["Pb", "4c", 0.2239, 0.25, 0.1663], ["Yb", "4c", 0.0638, 0.25, 0.3902], ["Yb", "4c", 0.0822, 0.25, 0.9014], ["Se", "4c", 0.0878, 0.25, 0.5765], ["Se", "4c", 0.3685, 0.25, 0.5271], ["Se", "4c", 0.2909, 0.25, 0.8249], ["Se", "4c", 0.4847, 0.25, 0.2868]], "relaxed_in": "r²SCAN+rVV10", "starting_structure": "a calculated one from the Materials Project"}, "ground_state": {"method": "r²SCAN+rVV10", "program": "our DFT code", "energy_above_hull_meV_per_atom": 70, "magnetic_order": "antiferromagnetic"}, "notes_on_the_results": {"notes": ["Part of Pb 6p lies far down, among the s bands, which pull its lower mark down to −10.7 eV, and can pull its centre too, which comes out at −3.40 eV, so neither is given as a value.", "Part of Yb 5d lies far down, among the s bands, which pull its lower mark down to −12.1 eV, and can pull its centre too, which comes out at −4.39 eV, so neither is given as a value.", "Within 1.5 eV of the Fermi level the density of states, per eV and atom and averaged over about 0.1 eV, is highest (4.65) at the lower end of that range. Within 1.5 eV of the Fermi level it is lowest (0.000) at the upper end of that range.", "The remaining notes are on the crystal's structure and ground state.", "The crystal's relaxation moved far from the starting structure.", "Learned potentials relaxed some other structures of this formula and put them higher, and DFT didn't calculate them, so one may still be lower.", "In its magnetic order, a distortion strains the crystal by up to 0.7% and shifts atoms by up to 0.04 Å, which is averaged out in the structure that is given.", "With an open 4f shell on Yb, the crystal may really have a gap: in our tests r²SCAN left none in NaYbS₂, to which HSE06 gave 2.2 eV.", "Spin–orbit coupling takes the ground state's density of states at the Fermi level from 0.70 to 0.84 per eV per atom."]}, "run_times": {"this_property": ["Our DFT code, r²SCAN+rVV10 single point with density of states, with its SCF unconverged (56 atoms, 45 k-points, 240-point k-mesh for the density of states, spin-polarised): 34 min on 16 vCPUs (AMD EPYC).", "Our DFT code, r²SCAN+rVV10 single point with density of states (56 atoms, 45 k-points, 240-point k-mesh for the density of states, spin-polarised): 2.6 h on 32 vCPUs (Intel Xeon).", "Together these used 92 vCPU-hours."]}}